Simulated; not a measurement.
{"material": "amorphous Al₅₀Si₅₀ oxide", "family": "silicate glasses and oxynitrides", "design": {"base": "Si", "second": "Al", "second_percent": 50, "third": null, "third_percent": 0, "fourth": null, "fourth_percent": 0, "nitrogen": 0}, "nominal_atomic_percent": {"Al": 18.18, "O": 63.64, "Si": 18.18}, "method": "One cell of this glass, which learned potentials quenched from the melt and DFT then relaxed. One cell's values scatter about the glass's. Springs kept the hot anions from pairing. So fast a quench leaves more disorder than a real glass has, and the composition may really crystallise or unmix. VASP then calculated the cells in r²SCAN+rVV10 at one k-point, without spin. A cell counts as relaxed if no force is over 0.15 eV/Å. A learned potential proposes how the ions follow a strain or a field, and directions in which it slides are pinned. That can leave one cell's modulus a fifth too high. The moduli are Voigt's averages, an upper bound. Neighbours are counted within 1.32 times the cation's usual distance to its three nearest anions, and their means are over the cations. The mean bond length averages each kind of bond's median. The formation energy is from the elements' crystals and molecules, whose runs had their own cutoff and k-meshes, with no correction. The electrons' responses are plain r²SCAN's. The spectrum is of independent electrons on a finer mesh, with the empty bands raised by HSE06's shift. Tauc's line is fitted where α is 30,000 to 200,000 per cm, and no gap is given where it ends well below the cells' lowest transitions. The index is at 633 nm, from ε∞ in a finite field, with that spectrum's dispersion.", "check_against_measurements": {"summary": "Against measurements on dense films and bulk glasses of oxides and oxynitrides, this method's mean error, and its root-mean-square error in a change, were: density 1% low and 5% (45 cases); Young's modulus 18% low and 21% (29 cases); index 1% high and 3% (34 cases); dielectric constant κ 3% low and 37% (76 cases); Tauc gap 13% low and 23% (31 cases, and 1 with no value). Over amorphous materials of all sorts, they were 1% high and 2% for 50 bond lengths, and 1% high and 13% for 53 coordination numbers. No formation energy or thermal conductivity was compared.", "properties": {"density": {"bar": "met", "least_change_taken_as_resolved": "12%"}, "Young's modulus": {"bar": "missed, with an error in a change of 21% (23% among films), against a bar of 11% and 64% for predicting no change", "least_change_taken_as_resolved": "26%"}, "refractive index": {"bar": "missed, with an error in a change of 4.1% among films, against a bar of 3.5% and 19% for predicting no change", "least_change_taken_as_resolved": "7%"}, "dielectric constant κ": {"bar": "missed, with an error in a change of 37% (45% among films), against a bar of 15% and 90% for predicting no change", "least_change_taken_as_resolved": "57%"}, "Tauc gap": {"bar": "missed, with an error in a change of 23%, against a bar of 9% and 39% for predicting no change", "least_change_taken_as_resolved": "26%"}, "mean bond length": {"bar": "missed, with an error in a change of 2.7% among films, against a bar of 2% and 22% for predicting no change", "least_change_taken_as_resolved": "4%"}, "mean coordination number": {"bar": "missed, with an error in a change of 13% (15% among films), against a bar of 10% and 69% for predicting no change", "least_change_taken_as_resolved": "17%"}}}, "atoms_in_the_cell": {"Al": 18, "O": 63, "Si": 18}, "density_g_per_cm3": 2.605, "youngs_modulus_gpa": 97.138, "mean_coordination": 4.222, "mean_bond_length_angstrom": 1.72, "formation_energy_ev_per_atom": -3.037, "bulk_modulus_gpa": 68.466, "shear_modulus_gpa": 38.439, "failures": [], "structure_from_the_learned_potential": {"cubic_cell_side_angstrom": 10.866, "positions_angstrom": {"Al": [[0.081, 7.362, 10.7], [4.421, 4.924, 8.267], [3.971, 2.574, 2.912], [10.059, 2.214, 7.898], [4.985, 10.414, 9.779], [1.405, 10.127, 6.386], [9.735, 5.141, 9.695], [4.717, 6.164, 5.705], [1.359, 1.934, 0.999], [2.335, 7.38, 4.897], [8.077, 7.99, 9.444], [2.52, 0.621, 9.237], [6.457, 0.282, 5.939], [9.11, 7.074, 2.721], [10.469, 10.541, 9.921], [5.78, 1.943, 8.724], [2.216, 0.133, 3.417], [0.728, 8.376, 2.329]], "O": [[6.694, 0.374, 8.974], [2.59, 8.915, 5.889], [1.885, 3.207, 4.889], [4.282, 7.683, 4.804], [1.782, 10.712, 7.92], [7.105, 8.395, 10.793], [5.453, 0.036, 0.48], [8.712, 7.739, 5.89], [3.213, 2.138, 6.794], [5.147, 2.381, 1.732], [4.274, 6.598, 7.405], [9.471, 0.912, 8.887], [2.947, 5.687, 5.147], [2.565, 1.519, 2.364], [1.1, 0.948, 10.304], [5.137, 7.409, 1.277], [3.191, 5.677, 0.533], [7.931, 10.763, 6.801], [3.1, 10.085, 10.275], [10.318, 7.393, 1.466], [6.841, 9.404, 2.426], [5.136, 10.002, 6.036], [3.402, 4.216, 2.98], [10.749, 1.694, 1.877], [9.308, 5.752, 3.811], [8.886, 9.533, 9.078], [2.777, 7.722, 9.198], [4.685, 4.292, 6.531], [8.196, 4.477, 10.235], [7.439, 1.069, 1.786], [0.544, 8.983, 9.677], [10.736, 9.456, 6.045], [0.944, 5.131, 3.585], [0.367, 6.926, 5.419], [6.59, 2.362, 10.518], [0.634, 5.608, 10.329], [4.585, 2.356, 4.549], [6.824, 0.433, 4.285], [10.416, 4.467, 5.786], [5.81, 4.857, 0.549], [1.657, 8.089, 0.695], [1.912, 7.798, 3.348], [4.965, 6.379, 9.65], [9.139, 10.763, 3.174], [1.789, 3.439, 0.321], [9.984, 8.34, 3.67], [8.714, 2.754, 6.891], [5.028, 8.991, 8.784], [9.898, 10.333, 0.675], [5.788, 1.839, 6.863], [3.656, 10.139, 3.799], [6.434, 6.345, 5.691], [8.374, 5.473, 7.185], [2.899, 4.578, 9.043], [0.81, 10.212, 2.582], [9.474, 6.897, 9.735], [4.238, 1.146, 9.16], [10.173, 4.024, 8.386], [7.55, 6.962, 2.102], [7.193, 7.516, 8.033], [1.689, 0.61, 5.138], [0.616, 2.056, 7.01], [5.785, 3.854, 8.904]], "Si": [[2.121, 8.814, 10.192], [7.519, 10.803, 2.958], [2.351, 4.544, 4.101], [6.106, 1.397, 0.968], [10.112, 8.223, 5.284], [8.148, 10.789, 8.363], [4.326, 7.592, 8.704], [10.265, 0.183, 2.064], [1.81, 2.048, 5.982], [4.748, 6.095, 0.429], [10.642, 5.535, 4.61], [7.603, 6.825, 6.65], [6.66, 8.106, 1.441], [4.588, 2.696, 6.093], [2.15, 4.807, 10.465], [6.676, 4.015, 10.347], [4.087, 9.286, 5.088], [9.305, 4.238, 6.917]]}}, "structure_relaxed_by_dft": {"cubic_cell_side_angstrom": 10.841, "positions_angstrom": {"Al": [[0.075, 7.348, 10.668], [4.412, 4.922, 8.242], [3.962, 2.57, 2.893], [10.034, 2.202, 7.878], [4.971, 10.401, 9.755], [1.418, 10.103, 6.378], [9.718, 5.134, 9.671], [4.712, 6.132, 5.682], [1.351, 1.931, 1.006], [2.327, 7.355, 4.893], [8.045, 7.964, 9.43], [2.513, 0.632, 9.232], [6.445, 0.292, 5.937], [9.083, 7.048, 2.712], [10.439, 10.515, 9.909], [5.766, 1.95, 8.706], [2.226, 0.12, 3.403], [0.721, 8.345, 2.324]], "O": [[6.672, 0.378, 8.951], [2.597, 8.889, 5.874], [1.873, 3.188, 4.848], [4.289, 7.653, 4.787], [1.803, 10.689, 7.908], [7.083, 8.361, 10.785], [5.456, 0.023, 0.482], [8.688, 7.738, 5.877], [3.207, 2.145, 6.77], [5.138, 2.375, 1.713], [4.269, 6.585, 7.378], [9.453, 0.903, 8.873], [2.937, 5.663, 5.132], [2.563, 1.51, 2.352], [1.088, 0.939, 10.296], [5.101, 7.406, 1.288], [3.167, 5.674, 0.527], [7.92, 10.73, 6.787], [3.097, 10.069, 10.259], [10.287, 7.358, 1.458], [6.817, 9.394, 2.438], [5.131, 9.981, 6.029], [3.395, 4.21, 2.949], [10.722, 1.692, 1.894], [9.274, 5.736, 3.814], [8.852, 9.505, 9.076], [2.765, 7.712, 9.16], [4.685, 4.288, 6.507], [8.18, 4.477, 10.207], [7.441, 1.072, 1.784], [0.533, 8.966, 9.646], [10.723, 9.44, 6.036], [0.932, 5.116, 3.558], [0.373, 6.906, 5.411], [6.579, 2.36, 10.487], [0.634, 5.604, 10.282], [4.572, 2.348, 4.526], [6.806, 0.46, 4.284], [10.406, 4.454, 5.783], [5.79, 4.855, 0.553], [1.644, 8.079, 0.692], [1.908, 7.776, 3.344], [4.947, 6.372, 9.629], [9.123, 10.729, 3.193], [1.776, 3.429, 0.318], [9.974, 8.311, 3.655], [8.68, 2.748, 6.884], [5.023, 8.984, 8.763], [9.873, 10.3, 0.688], [5.78, 1.837, 6.847], [3.671, 10.109, 3.776], [6.43, 6.317, 5.671], [8.379, 5.481, 7.185], [2.89, 4.561, 9.01], [0.815, 10.182, 2.582], [9.444, 6.885, 9.71], [4.223, 1.161, 9.15], [10.154, 3.998, 8.378], [7.506, 6.945, 2.131], [7.157, 7.502, 8.017], [1.712, 0.592, 5.119], [0.601, 2.032, 6.97], [5.769, 3.856, 8.881]], "Si": [[2.113, 8.8, 10.162], [7.507, 10.788, 2.966], [2.343, 4.532, 4.072], [6.105, 1.39, 0.962], [10.096, 8.208, 5.275], [8.127, 10.76, 8.351], [4.319, 7.584, 8.674], [10.245, 0.176, 2.078], [1.806, 2.039, 5.954], [4.724, 6.09, 0.434], [10.616, 5.514, 4.601], [7.587, 6.815, 6.635], [6.627, 8.093, 1.459], [4.585, 2.696, 6.067], [2.138, 4.795, 10.431], [6.66, 4.015, 10.326], [4.096, 9.256, 5.069], [9.285, 4.229, 6.905]]}}, "run_times": ["melt and quench on the learned potential PET-MAD-S 1.6, 6 runs (99 atoms): 3,460 to 7,322 s each on 4 vCPUs (AMD EPYC, Intel Xeon).", "r²SCAN+rVV10 relaxation in VASP, 6 runs (99 atoms): 212 to 810 s each on 16 vCPUs (AMD EPYC, Intel Xeon).", "r²SCAN response to a field in VASP, 4 runs (99 atoms): 563 to 975 s each on 16 vCPUs (AMD EPYC, Intel Xeon).", "r²SCAN+rVV10 force constants in VASP, 4 runs (99 atoms): 363 to 552 s each on 16 vCPUs (AMD EPYC, Intel Xeon).", "r²SCAN+rVV10 elastic constants in VASP, 6 runs (99 atoms): 612 to 950 s each on 16 vCPUs (AMD EPYC, Intel Xeon).", "HSE06 levels in VASP, 4 runs (99 atoms): 80 to 132 s each on 16 vCPUs (AMD EPYC, Intel Xeon).", "r²SCAN optical spectrum in VASP, 4 runs (99 atoms): 340 to 632 s each on 16 vCPUs (AMD EPYC, Intel Xeon)."]}